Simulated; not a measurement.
{"formula": "K3Na3CoBr8", "space_group": "R-3m", "property": "band gap", "method": {"name": "HSE06, without phonons or spin–orbit coupling", "program": "dft", "known_error": "In our tests on 44 magnetic insulators of 3d metals, HSE06 missed the measured gap, mostly an edge of absorption, by 0.7 eV on average, and was usually too wide."}, "notes": ["Whether the gap is direct is judged in the zone of the magnetic cell, which is twice as large as the crystal's primitive cell and folds its bands.", "Excitations within a partly filled d shell can absorb light far below this gap.", "The remaining notes are on the crystal's structure and ground state.", "r²SCAN+U+rVV10 can choose the wrong magnetic order, or give one to a crystal that really has none."], "caution": "The crystal's structure or ground state is in some doubt; see the notes after the results.", "structure": {"cell": {"a": 8.48, "c": 22.218}, "sites": [["K", "9d", 0.5, 0, 0.5], ["Na", "9e", 0.5, 0, 0], ["Co", "3a", 0, 0, 0], ["Br", "6c", 0, 0, 0.2595], ["Br", "18h", 0.1503, 0.8497, 0.0668]], "relaxed_in": "r²SCAN+U+rVV10 (U = 2.3 eV on Co)", "starting_structure": "a calculated one from the Alexandria database"}, "values": {"band_gap_eV": 4.04, "gap_type": "indirect, but nearly direct", "least_direct_gap_eV": 4.06, "sizes_of_the_largest_moments_within_atomic_spheres_μB": {"Co": 2.72}}, "ground_state": {"method": "r²SCAN+U+rVV10", "program": "dft", "energy_above_hull_meV_per_atom": 34, "band_gap_eV": 3.14, "magnetic_order": "antiferromagnetic", "kind_of_order_is_decided_in_this_method": false}, "notes_on_the_results": {"notes": ["The remaining notes are on the crystal's structure and ground state.", "The magnetic order is undecided, since the lowest states are too close to rank with confidence. The spins lie 8.5 Å or more apart and hardly couple, so they would be paramagnetic at all but the lowest temperatures."]}, "run_times": {"this_property": ["HSE06 single point with band energies (30 atoms, 8 k-points, bands at 5 k-points, spin-polarised): 84 s on 32 vCPUs (Intel Xeon)."]}}